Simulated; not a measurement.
{"formula": "Fe4Ru8Ga3Ge", "space_group": "R-3m", "property": "magnetic moments under pressure", "method": {"name": "r²SCAN, from cells of slightly less and more volume with the shape and atoms relaxed, at 0 K", "program": "dft", "known_error": "In our tests of r²SCAN on three strongly magnetic metals, the net moment's fall with pressure was within 12% of the measured one in two of them, but three times too small in YFe₂, and in 29 crystals whose d ln m/d ln V was 1 or more, another meta-GGA found no magnetic order in half, and typically differed by a factor of two in the rest."}, "notes": ["The remaining notes are on the crystal's structure and ground state.", "r²SCAN can give a metal moments that are too large, or that the real one lacks, and can choose the wrong order."], "values": {"log_moment_slope_with_log_volume": 0.7, "hydrostatic_bulk_modulus_GPa": 238}, "structure": {"cell": {"a": 4.204, "c": 41.357}, "sites": [["Fe", "6c", 0, 0, 0.1241], ["Fe", "6c", 0, 0, 0.3749], ["Ru", "6c", 0, 0, 0.0626], ["Ru", "6c", 0, 0, 0.1868], ["Ru", "6c", 0, 0, 0.3125], ["Ru", "6c", 0, 0, 0.4381], ["Ga", "3a", 0, 0, 0], ["Ga", "6c", 0, 0, 0.2499], ["Ge", "3b", 0, 0, 0.5]], "relaxed_in": "r²SCAN", "starting_structure": "a calculated one, made by putting other elements into a structure from the Materials Project or the Crystallography Open Database and relaxing it with the learned potential PET-OMat"}, "ground_state": {"method": "r²SCAN", "program": "dft", "energy_above_hull_meV_per_atom": 0, "magnetic_order": "antiferromagnetic"}, "notes_on_the_results": {"notes": ["With 2% less and more volume (steps of 0.02 in ln V), and the shape and atoms relaxed, in the same magnetic order, the pressure changes by +4.99 and −4.54 GPa, which is a bulk modulus of 238 GPa. Each 1% of volume changes a by 0.32% and c by 0.35%.", "The integral of the spin density's size, which is 1.01 μB per atom, changes by −1.39% when squeezed and by +1.42% when stretched, so d ln m/d ln V is 0.70."]}, "run_times": {"this_property": ["r²SCAN relaxation in a fixed cell, 5 runs (16 atoms, 432 k-points, spin-polarised): from 44 s (1 step) to 1.8 min (3 steps) on 16 vCPUs, summing to 4.9 min."]}}